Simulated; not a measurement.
{"formula": "Sr2Zn2O2SeS", "space_group": "P3m1", "property": "point defect", "of": {"defect": "La on Sr's site", "site": ["Sr", "1a", 0, 0, 0]}, "method": {"name": "DD-RSH-CAM supercell at one k-point, with the atoms held where r²SCAN left them after a search in PBEsol, and corrected for its size", "program": "VASP 6.6.1, with our DFT code for the band gap and the permittivities, and pydefect 0.10.1 for the correction", "known_error": "Seventeen donors' levels were 0.19 eV from measured ones on average, but the six deeper than 0.1 eV were 0.4 off and the worst 1.7."}, "notes": ["Charges from +1 to −1 were calculated, in a supercell of 56 atoms whose images lie 10.5 Å apart. There, at one mean-value k-point, away from Γ, VASP relaxed eleven defect structures with PBEsol, and then, with r²SCAN, the best at each charge that the defect held. A relaxation stops, often at its first step in the second functional, once it is predicted to gain under 4 meV more in the first or 8 meV in the second, and that gain is counted. One that runs out of steps may have up to 50 meV left. The size correction (after Kumagai and Oba) uses a static permittivity of 9.2 to 10.9 by axis. Of two sites it is on the one that is lowest at a charge of +1, by 0.02 eV in PBEsol. Its other charges were started only there, and on another site its levels may differ.", "VASP then ran DD-RSH-CAM on three of the defect's structures and on the perfect cell, with the atoms held. Those are the states that were stable in r²SCAN or might become so, with any other spin that lay lowest in PBEsol but that neither of the two could hold, and the hybrid hasn't tested any other charge. The valence-band top is the perfect cell's highest level, moved by r²SCAN's step from its k-point to the true top, and the gap of 4.0 eV is DD-RSH-CAM's by our DFT code. DD-RSH-CAM's share of exact exchange falls from 100% at short range to 22% at long range, which is the inverse of the crystal's electronic permittivity, and is half way between at 0.4 Å.", "Only the nearest neighbours are listed, so longer bonds may be left out.", "The remaining notes are on the crystal's structure and ground state.", "The gap in r²SCAN is typically 20 to 30% too narrow, by our tests."], "caution": "Some of these results are doubtful; see the notes after them.", "structure": {"cell": {"a": 3.968, "c": 11.684}, "sites": [["Sr", "1a", 0, 0, 0], ["Sr", "1b", "1/3", "2/3", 0.4887], ["Zn", "1c", "2/3", "1/3", 0.2643], ["Zn", "1c", "2/3", "1/3", 0.7754], ["O", "1c", "2/3", "1/3", 0.4257], ["O", "1c", "2/3", "1/3", 0.9369], ["Se", "1a", 0, 0, 0.6931], ["S", "1b", "1/3", "2/3", 0.1945]], "relaxed_in": "r²SCAN", "starting_structure": "a calculated one from the Open Quantum Materials Database"}, "values": {"host_band_gap_eV": 3.99, "stable_charges": [1, 0], "transition_levels": [{"charges": "+1/0", "above_valence_band_eV": 3.96, "below_conduction_band_eV": 0.03, "kind": "shallow donor"}]}, "ground_state": {"method": "r²SCAN", "program": "our DFT code", "energy_above_hull_meV_per_atom": 3, "magnetic_order": "none"}, "notes_on_the_results": {"notes": ["As the Fermi level rises through the gap, the defect's charge goes from +1 to 0. (+1/0) is shallow: no deeper state of its electron was found, and a hydrogen-like model with a calculated band mass of 0.27 free-electron masses binds it by roughly 0.034 eV. No negative state was found to be stable in the gap (though the crossing (+1/−1) lies only 0.33 eV inside the conduction band).", "Counting from the valence-band top, the study from r²SCAN's energies, in HSE06's gap of 3.1 eV, has (+1/0) shallow, about 0.034 eV from the conduction-band bottom by a hydrogen-like model.", "At a charge of +1, it has 3 O at 2.28 Å and 3 S at 3.23 Å, where Sr had 3 O at 2.41 Å and 3 S at 3.23 Å.", "In DD-RSH-CAM some of the charge is in a band at a charge of 0, so that state is left out.", "Where La has a partly filled d or f shell, its levels are less sure, since its structures and spins come from semilocal functionals, and a hybrid too can misplace such a shell. At a charge of −1 the extra electrons spread widely from each of the search's usual starting structures that settled in PBEsol, whose conduction band lies too low. So three distorted starting structures were relaxed again at a k-point where that band lies 0.79 eV higher. The lowest structure that kept those electrons localised was relaxed in r²SCAN at the usual k-point, and kept them there too.", "These further numbers aren't settled. A state at a charge of 0 isn't counted, since some of the charge is in a band. If it is counted, then by DD-RSH-CAM's own states, at +1, 0 and −1, (+1/0) lies 0.25 eV inside the conduction band. The energy of so spread an electron depends on the cell. At its one k-point, the perfect crystal's lowest empty level lies 0.87 eV above the conduction-band bottom, and the electron gains up to 0.38 eV by exchange with itself.", "A shallow level's depth isn't the hybrid's own, since the model takes its mass and permittivity from the study in r²SCAN. In our tests on nine oxides of Zn, Cd or main-group metals, DD-RSH-CAM's gap was always wider than the measured one, by 0.7 eV on average. So this gap may be too wide, and levels may lie nearer one edge or both than is given."]}, "run_times": {"this_property": ["Our DFT code, r²SCAN DFPT permittivity and Born charges with their ground state (8 atoms, 144 k-points, further k-points of its own for the field's response): 23 s on 16 vCPUs (AMD EPYC).", "Our DFT code, RPA@r²SCAN dielectric matrix at one q-point with its ground state (8 atoms, 4 k-points, 665 empty bands, 150 eV screening cutoff): 10 s on 16 vCPUs (AMD EPYC).", "Our DFT code, DD-RSH-CAM single point (8 atoms, 72 k-points): 36 s on 16 vCPUs (AMD EPYC).", "Our DFT code, r²SCAN single point (8 atoms, 72 k-points): 7 s on 4 vCPUs (AMD EPYC).", "Our DFT code, HSE06 single point (8 atoms, 72 k-points): 36 s on 16 vCPUs (AMD EPYC).", "Our DFT code, r²SCAN single point with band energies (8 atoms, 144 k-points, bands at 4 k-points): 7 s on 4 vCPUs (AMD EPYC).", "Our DFT code, r²SCAN DFPT Γ-point phonons, permittivity and Born charges with their ground state (8 atoms, 144 k-points, further k-points of its own for the field's response): 40 s on 16 vCPUs (AMD EPYC).", "pydefect, finite-size charge corrections, 16 runs: 2 to 3 s each on 4 vCPUs, summing to 36 s.", "Its runs, timed or not, include those on the perfect crystal, and the semilocal search for the defect's structures."]}}